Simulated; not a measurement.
{"molecule": "LaEt2(OH)", "what": "The cross section and rate for the ionisation of diethyl(hydroxo)lanthanum by electrons, with its polarisability, in the gas", "formula": "C4H11LaO", "ligands": {"Et": "ethyl", "OH": "hydroxo"}, "about": "Each species is calculated as one molecule in vacuum, in its lowest form found. Molecules are chosen to fill series, and some have never been made.", "note": "LaEt2(OH) has 2 further La–C contacts at a bonding distance (2.91, 2.92 Å) and 2 further La–H contacts at a bonding distance (2.51 Å).", "series": ["The ions of MEt2(OH), in the gas", "The ions of La(OH)X2, in the gas", "The ions of LaEt2X, in the gas", "The ions of LaEt₃₋ₙ(OH)ₙ, in the gas"], "method": {"structure": "The lowest form found of the neutral, a singlet, from starts that the learned potential OrbMol-v2 proposed. It was relaxed in ωB97X-D3(BJ), in PySCF.", "cross_section": "The binary-encounter-Bethe (BEB) model of Kim and Rudd (Phys. Rev. A 50, 3954), a formula with no fitted constant, on the binding and kinetic energies of Hartree–Fock orbitals from PySCF 2.15.1. Those are in def2-TZVP. The level with the largest share (100%) of the orbital that ωB97X-D3(BJ)'s ion lacks is moved to ωB97M-V's vertical ionisation energy, as is any that lies above that, and the others keep Hartree–Fock's energies, which are often too deep. The rates depend strongly on those levels, so they're rougher than the peak. It's the total over all the ions that a collision gives, but leaves out excitation followed by autoionisation. Orbitals of like energies are listed together. Atoms beyond Ne have that basis uncontracted, and SBKJC core potentials, after Huo and Kim (Chem. Phys. Lett. 319, 576). Ionisation from those cores is left out.", "on_G₀W₀'s_levels": "The same sum, on ωB97X-D3(BJ)'s orbitals in that basis, with their binding energies from PySCF's G₀W₀ (density-fitted, by analytic continuation), and with no level moved. Each estimates a band of the photoelectron spectrum, without spin–orbit coupling, though beyond about 20 eV a real band often breaks up into satellites. Levels that DFT puts deeper than 40 eV only keep DFT's energies, and are marked so. A level's make-up is Löwdin's, in the free atoms' orbitals.", "dipole_and_polarisability": "ωB97M-V without its VV10 term, in PySCF, with all electrons in x2c-TZVPPall and diffuse functions. The polarisability is the electronic part alone, from the dipole in small static fields."}, "checks_against_measurements": ["On 1 measured peak cross section of a transition metal's compound, BEB on Hartree–Fock's levels is off by 0.30 Å² (2.0%), but that is too few to judge. BEB on G₀W₀'s levels is off by 9.7%.", "The rates, and the cross sections away from the peak, aren't checked.", "On 23 measured first photoelectron bands of transition metals' compounds (mostly closed shells), G₀W₀ is off by a mean of 0.25 eV (2.6%) and at most 0.7 eV, which passes the limit of 5% that was set beforehand. Their deeper levels aren't checked.", "On 16 measured polarisabilities (of hydrides, halides, three metallocenes and OsO4), ωB97M-V is off by a mean of 0.31 Å³ (3.6%), which passes the limit of 6% that was set beforehand, as do its trends. It had no case like this one, so this counts as unchecked."], "vertical_ionisation_energy_eV": {"ωB97M-V": 7.59, "PBE0-D3(BJ)": 7.29, "r²SCAN-D4": 7.08, "B2GP-PLYP-D3(BJ)": 7.49, "CCSD(T)": 7.57}, "Hartree–Fock_orbitals_[binding_eV,kinetic_eV,electrons]": [[8.3, 29.4, 4, "moved to the ionisation energy"], [12.0, 54.7, 4], [12.8, 27.2, 4], [13.7, 31.0, 4], [15.2, 33.9, 2], [15.3, 26.2, 2], [15.9, 33.5, 2], [16.1, 24.0, 2], [16.4, 35.1, 2], [21.8, 32.7, 4], [26.0, 31.5, 4], [27.1, 24.1, 2], [27.8, 31.1, 2], [28.4, 27.0, 2], [34.0, 68.7, 2], [47.7, 17.0, 2], [304.8, 436.0, 8], [557.4, 794.4, 2]], "BEB_cross_section_Å²": {"8 eV": 0.218, "10 eV": 1.32, "12 eV": 2.3, "15 eV": 4.32, "20 eV": 8.37, "30 eV": 13.9, "50 eV": 18.6, "70 eV": 19.5, "100 eV": 18.8, "200 eV": 14.8, "500 eV": 8.62, "1000 eV": 5.2}, "its_peak": {"eV": 72, "Å²": 19.5}, "BEB_rate_coefficient_for_Maxwellian_electrons_m³_per_s": {"kT = 2 eV": {"value": 1.4e-15, "with_the_methods'_highest_and_lowest_ionisation_energies": [1.4e-15, 1.9e-15]}, "kT = 3 eV": {"value": 7.3e-15, "with_the_methods'_highest_and_lowest_ionisation_energies": [7.3e-15, 9.2e-15]}, "kT = 5 eV": {"value": 3.5e-14, "with_the_methods'_highest_and_lowest_ionisation_energies": [3.5e-14, 4e-14]}, "kT = 10 eV": {"value": 1.5e-13, "with_the_methods'_highest_and_lowest_ionisation_energies": [1.5e-13, 1.6e-13]}}, "on_G₀W₀'s_levels": {"G₀W₀_levels_[binding_eV,kinetic_eV,electrons,make-up]": [[7.7, 30.2, 4, "66% C 2p"], [10.5, 55.0, 4, "89% O 2p"], [12.1, 27.8, 4, "52% C 2p, 46% H 1s"], [12.7, 31.7, 4, "72% C 2p, 24% H 1s"], [14.1, 42.9, 2, "33% O 2p, 26% C 2p"], [14.3, 26.8, 2, "59% C 2p, 32% H 1s"], [14.7, 33.3, 2, "46% C 2p, 27% H 1s"], [15.0, 24.5, 2, "64% C 2p, 32% H 1s"], [15.2, 29.0, 2, "50% C 2p, 28% H 1s"], [19.3, 33.6, 4, "37% C 2s, 35% H 1s"], [23.2, 34.9, 4, "44% C 2s, 24% H 1s"], [24.7, 32.2, 2, "64% La 5p"], [25.1, 24.7, 4, "80% La 5p"], [29.1, 64.6, 2, "66% O 2s"], [43.0, 17.2, 2, "95% La 5s", "DFT's"], [278.9, 435.6, 8, "99% C 1s", "DFT's"], [521.2, 793.9, 2, "100% O 1s", "DFT's"]], "BEB_cross_section_Å²": {"8 eV": 0.175, "10 eV": 1.24, "12 eV": 2.44, "15 eV": 5.03, "20 eV": 9.69, "30 eV": 16.0, "50 eV": 20.9, "70 eV": 21.8, "100 eV": 20.9, "200 eV": 16.3, "500 eV": 9.42, "1000 eV": 5.68}, "its_peak": {"eV": 70, "Å²": 21.8}, "BEB_rate_coefficient_for_Maxwellian_electrons_m³_per_s": {"kT = 2 eV": 1.4e-15, "kT = 3 eV": 8e-15, "kT = 5 eV": 4e-14, "kT = 10 eV": 1.7e-13}, "agreement": "Its first level, at 7.60 eV, is within 1% of ωB97M-V's vertical ionisation energy. Its peak is 12% above that on Hartree–Fock's levels, and its rate at kT = 3 eV is 9% above theirs."}, "in_ωB97M-V": {"dipole_moment_D": 2.34, "mean_polarisability_Å³": 15.8}, "atoms_in_ωB97X-D3(BJ)_Å": "La 0.000 0.000 0.000; C 0.252 -0.735 -2.811; C 1.300 0.134 -2.123; H -0.413 -1.318 -2.094; H -0.458 -0.141 -3.410; H 0.638 -1.538 -3.461; H 2.265 -0.399 -2.035; H 1.472 1.071 -2.674; C 0.047 -2.493 1.511; C 1.121 -1.428 1.708; H 0.402 -3.535 1.448; H -0.729 -2.458 2.294; H -0.538 -2.390 0.539; H 1.218 -1.145 2.767; H 2.105 -1.782 1.351; O -1.119 1.756 0.668; H -1.557 2.551 0.970", "run_times": ["ωB97X-D3(BJ) relaxations of a neutral species, with its vibrations, and its single points in four functionals and with spin–orbit coupling, and its ions at that structure, its Hartree–Fock orbitals and its dipole in small fields, in PySCF (17 atoms): 643 s on 8 vCPUs (Intel Xeon).", "ωB97X-D3(BJ) single points of a neutral and its cation, with the neutral's Hartree–Fock orbitals and G0W0 levels, in PySCF (17 atoms): 235 s on 8 vCPUs (AMD EPYC)."]}